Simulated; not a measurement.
{"formula": "Rb2MnSc2Te6", "space_group": "C2/m", "property": "relaxed structure and formation energy", "method": {"name": "r²SCAN+rVV10", "program": "dft"}, "notes": ["A learned potential took the relaxation's first steps, and DFT finished it. No distortion of lower symmetry was looked for, except any that an order of spins or orbitals brings, so the crystal may be unstable against one.", "The values with spin–orbit coupling rest on a further run, with no atom moved and the spins started along c. All the others leave it out.", "The hull is built from a list of measured and predicted phases of these elements, in the same method. Most of those were relaxed by a learned potential and then loosely by DFT, which in a few left the potential's cell as it was.", "In our tests the cohesive energies of 22 transition metals missed by 0.4 eV per atom on average, and a compound carries its elements' errors in proportion.", "A label such as Te1 counts that element's sites, in the structure's order.", "Our list of phases has no other structure of this formula, so none was compared.", "r²SCAN+rVV10 can give a metal moments that are too large, or that the real one lacks, and can choose the wrong order."], "caution": "Some of these results are doubtful; see the notes after them.", "structure": {"cell": {"a": 7.131, "b": 12.337, "c": 8.989, "beta": 106.35}, "sites": [["Rb", "4g", 0, 0.1718, 0], ["Mn", "2c", 0, 0, 0.5], ["Sc", "4h", 0, 0.331, 0.5], ["Te", "4i", 0.2539, 0, 0.3154], ["Te", "8j", 0.2275, 0.1564, 0.6875]], "relaxed_in": "r²SCAN+rVV10", "before_relaxation": {"source": "a calculated one from the Alexandria database", "space_group": "C2/m", "cell": {"a": 7.16, "b": 12.391, "c": 9.149, "beta": 106.08}, "sites": [["Rb", "4g", 0, 0.1707, 0], ["Mn", "2c", 0, 0, 0.5], ["Sc", "4h", 0, 0.3309, 0.5], ["Te", "4i", 0.252, 0, 0.3192], ["Te", "8j", 0.2256, 0.1561, 0.6846]]}}, "values": {"formation_energy_eV_per_atom": -1.126, "energy_above_hull_meV_per_atom": 63, "cohesive_energy_eV_per_atom": 3.72, "band_gap_eV": 0.0, "states_at_fermi_level_per_eV_per_atom": 0.2, "unenhanced_sommerfeld_coefficient_mJ_per_K2_per_mol_of_atoms": 0.47, "density_g_per_cm3": 4.73, "volume_Å3_per_atom": 34.49, "magnetic_order": "ferromagnetic", "kind_of_order_is_decided_in_this_method": false, "net_moment_μB_per_formula_unit": 3.03, "formation_energy_with_spin_orbit_eV_per_atom": -1.123, "band_gap_with_spin_orbit_eV": 0.0, "states_at_fermi_level_with_spin_orbit_per_eV_per_atom": 0.28, "dimensions_of_bonding": 3, "is_polar": false, "nearest_neighbours_Å": {"Mn–Te": 2.77, "Sc–Te": 2.91, "Rb–Te": 3.59}, "neighbours": {"Rb": "6 Te (2 at 3.59 and 4 at 3.62 Å)", "Mn": "6 Te (4 at 2.77 and 2 at 2.78 Å) [MnTe₆ octahedron]", "Sc": "6 Te (2 at 2.91, 2 at 2.92 and 2 at 2.93 Å) [ScTe₆ octahedron, angles 84 to 93°]", "Te1": "1 Mn at 2.78 Å, 2 Sc at 2.92 Å and 2 Rb at 3.59 Å", "Te2": "1 Mn at 2.77 Å, 2 Sc at 2.91 and 2.93 Å and 2 Rb at 3.62 Å"}, "lowest_mixture_of_other_formulas": [{"formula": "RbMnScTe3", "space_group": "Cmcm", "share_of_atoms": 0.545, "formation_energy_eV_per_atom": -1.193, "structure_is_from": "OQMD"}, {"formula": "RbSc3Te5", "space_group": "C2/m", "share_of_atoms": 0.204, "formation_energy_eV_per_atom": -1.473, "structure_is_by_analogy": true}, {"formula": "Rb2Te5", "space_group": "C2/m", "share_of_atoms": 0.159, "formation_energy_eV_per_atom": -0.642, "structure_is_from": "the Materials Project"}, {"formula": "RbScTe2", "space_group": "R-3m", "share_of_atoms": 0.091, "formation_energy_eV_per_atom": -1.474, "structure_is_by_analogy": true}], "energy_above_that_mixture_meV_per_atom": 63}, "notes_on_the_results": {"notes": ["The states at the Fermi level are averaged over about 0.1 eV. Its bands overlap so little that this average may be what gives it most of them, so they and the Sommerfeld coefficient are only rough.", "Through its 6 Te, Mn shares edges with 6 Sc. Through its 6 Te, Sc shares edges with 3 Mn and 3 Sc. That count leaves out Rb.", "The formation energy is relative to bcc Rb, antiferromagnetic δ-Mn (lower in r²SCAN+rVV10 than its usual form), hcp Sc (ferromagnetic in r²SCAN+rVV10, unlike the real metal; the moments lower that metal by about 40 meV per Sc atom) and trigonal Te.", "The magnetic order is undecided, since the lowest states are too close to rank with confidence.", "It has no gap, as the valence and conduction bands overlap, by at least 0.19 eV.", "With spin–orbit coupling it has no gap, as the valence and conduction bands, of both spins together, overlap by at least 0.31 eV. Without it there is none, as they overlap by at least 0.19 eV. The two overlaps come from different k-points, so a change in them needn't all be the coupling's.", "Its bands, in r²SCAN+rVV10, touch or overlap only slightly, and that functional can close a real gap."], "on_the_method": {"known_error": "On compounds with a large volume per atom in our tests, it missed measured formation enthalpies by 0.06 eV per atom and volumes by 1.7% on average. Its competing phases and elements may have used any of our builds. Put on one zero, their energies agreed within 0.13 meV per atom in nine of ten, but about one magnetic run in fifty ended in another state."}}, "run_times": {"relaxation_and_ground_state": ["The learned potential PET-OMat, first guess at the structure, which DFT may not use (11 atoms): 8 s on 4 vCPUs (Intel Xeon).", "r²SCAN+rVV10 single point (11 atoms, 24 k-points, spin-polarised): 28 s on 4 vCPUs (Intel Xeon).", "r²SCAN+rVV10 single point, 15 runs (spin-polarised): from 13 s (11 atoms, 96 k-points, light settings) to 92 s (44 atoms, 32 k-points, light settings) on 16 vCPUs (Intel Xeon), summing to 8.6 min.", "r²SCAN+rVV10 relaxation (11 atoms, 96 k-points, spin-polarised, 5 steps): 26 s on 16 vCPUs (Intel Xeon).", "r²SCAN+rVV10 single point with band energies, 5 runs (11 atoms, 294 k-points, spin-polarised): from 29 s (bands at 15 k-points) to 59 s (bands at 196 k-points) on 16 vCPUs (Intel Xeon), summing to 3.6 min.", "r²SCAN+rVV10 single point with density of states (11 atoms, 48 k-points, 384-point k-mesh for the density of states, spin-polarised): 43 s on 16 vCPUs (Intel Xeon).", "r²SCAN+rVV10+SOC single point with density of states (11 atoms, 48 k-points, 384-point k-mesh for the density of states): 87 s on 16 vCPUs (Intel Xeon).", "r²SCAN+rVV10+SOC single point with band energies (11 atoms, 48 k-points, bands at 15 k-points): 50 s on 16 vCPUs (Intel Xeon).", "Together these used 4.2 vCPU-hours."]}}